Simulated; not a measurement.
{"material": "amorphous In₆₂Ge₁₈Sn₁₃Zn₇ oxide", "nominal_atomic_percent": {"Ge": 6.87, "In": 23.66, "O": 61.83, "Sn": 4.96, "Zn": 2.67}, "how_its_cells_were_made": "The learned potential PET-MAD-S 1.6 cooled 6 melts of about 101 atoms (starting temperature 3000 to 3600 K) at 66 to 200 K/ps, with its pressure corrected to DFT's, to 45% of their starting temperature, and then to 300 K in a few ps. VASP, in r²SCAN+rVV10 without spin, then relaxed each glass's atoms and volume at 0 K. Springs kept the hot anions from pairing. So fast a quench leaves more disorder than a real glass has, and the composition may really crystallise or unmix.", "cell": "Number 2 of 6. One cell's values scatter about the glass's.", "atoms_in_the_cell": {"Ge": 7, "In": 24, "O": 62, "Sn": 5, "Zn": 2}, "structure": {"method": "A learned potential's quench, last relaxed in r²SCAN+rVV10 by our DFT code.", "cubic_cell_side_angstrom": 10.913, "positions_angstrom": {"Ge": [[1.35, 10.62, 4.01], [7.15, 9.93, 3.03], [4.73, 3.96, 9.25], [6.54, 6.35, 8.33], [5.02, 10.74, 7.9], [1.46, 5.63, 9.8], [9.74, 5.14, 4.36]], "In": [[4.26, 1.37, 3.59], [9.91, 8.42, 4.81], [6.88, 7.25, 5.04], [2.85, 3.44, 0.98], [1.79, 6.97, 3.7], [6.32, 1.7, 0.96], [9.75, 2.58, 6.4], [2.81, 2.18, 6.67], [3.5, 0.73, 10.37], [7.22, 6.2, 1.28], [1.79, 9.09, 1.3], [0.8, 5.77, 6.94], [8.98, 7.99, 9.08], [6.07, 2.74, 6.53], [6.5, 9.16, 10.63], [4.01, 6.51, 0.19], [0.22, 10.66, 7.07], [1.31, 3.14, 4.03], [8.37, 2.1, 3.65], [1.27, 8.66, 9.13], [10.68, 1.19, 1.07], [3.9, 5.34, 6.19], [3.13, 8.5, 6.14], [0.38, 2.61, 9.29]], "O": [[2.98, 7.52, 1.97], [8.18, 7.84, 0.22], [9.2, 2.8, 8.4], [8.17, 5.78, 8.82], [5.99, 6.27, 6.67], [10.4, 8.97, 8.02], [2.11, 4.07, 5.75], [10.39, 0.81, 9.93], [4.24, 1.01, 1.55], [6.56, 0.68, 7.5], [0.64, 7.27, 5.46], [7.07, 4.36, 0.46], [0.7, 2.91, 2.0], [5.6, 7.62, 0.9], [8.77, 1.32, 1.81], [3.69, 0.97, 8.19], [2.02, 9.69, 7.43], [4.58, 1.53, 5.61], [5.25, 4.21, 5.13], [2.19, 1.17, 4.54], [7.31, 0.27, 4.24], [9.88, 3.68, 10.74], [4.89, 9.43, 6.77], [10.11, 4.68, 6.01], [4.35, 4.96, 1.52], [2.52, 9.33, 4.2], [6.02, 8.78, 3.77], [1.84, 2.0, 10.72], [8.83, 6.6, 4.43], [4.08, 3.68, 7.61], [0.29, 8.19, 2.84], [8.2, 9.95, 9.69], [1.04, 10.84, 2.28], [2.73, 6.68, 7.22], [9.02, 4.11, 3.11], [0.17, 6.64, 8.94], [7.85, 2.82, 5.55], [7.48, 1.91, 10.2], [6.59, 10.45, 1.47], [2.42, 7.14, 10.02], [10.42, 2.17, 4.5], [5.17, 10.42, 9.66], [6.17, 2.61, 2.87], [5.25, 5.75, 9.4], [3.32, 3.27, 3.12], [3.73, 6.87, 4.6], [8.13, 8.72, 5.88], [1.17, 5.23, 0.61], [9.17, 0.51, 7.05], [0.44, 5.22, 3.47], [6.43, 3.72, 8.44], [1.15, 4.37, 8.54], [4.71, 2.66, 10.49], [2.44, 9.88, 10.47], [6.27, 6.09, 3.21], [6.81, 8.02, 8.74], [9.37, 6.16, 1.62], [0.82, 1.78, 7.31], [10.86, 10.29, 5.0], [3.17, 4.66, 10.1], [8.69, 9.05, 2.92], [0.04, 8.78, 0.11]], "Sn": [[10.44, 4.5, 1.55], [5.19, 4.35, 3.19], [8.55, 0.78, 8.97], [9.73, 8.11, 1.47], [8.07, 3.87, 9.73]], "Zn": [[7.57, 10.54, 6.12], [4.72, 7.66, 2.89]]}}, "density": {"method": "The volume that VASP's r²SCAN+rVV10 gave after the learned potential's quench.", "known_error": "It was 4% from the measured density (root mean square) in 45 oxide glasses and dense films.", "g_per_cm3": 6.36}, "thermal_conductivity": {"method": "Calculated by the harmonic theory of Allen and Feldman, in r²SCAN+rVV10 without spin, by our plane-wave PAW DFT code. That relaxed the cell's atoms again at its volume, to 0.003 eV/Å, and found its force constants by perturbation theory, at 500 eV and Γ. They were interpolated to 4×4×4 wavevectors, with the long-ranged forces of the Born charges. A mode's diffusivity sums its couplings to the others by the heat flux, and we gave that sum's delta function a Gaussian's standard deviation of 1 meV, which is four spacings of the lower half of the modes. The modes have Bose–Einstein statistics, and the structure is frozen at every temperature. Anharmonicity, the long free paths of sound waves, any electrons' heat and a film's interfaces are left out.", "known_error": "It usually reads low, and it failed its check on films. For about 55 bulk oxide glasses at room temperature, it gave a median 0.8 of the measured value, and 0.65 to 1.1 for eight in ten. About a quarter of those were measured as diffusivities, which we multiplied by our own heat capacities. For 19 oxide and nitride films the median was 0.8 too, but that range was 0.5 to 1.6, and it predicted the changes between one laboratory's films no better than assuming none. In–Zn and In–Ga–Zn oxides read 0.45 to 0.75, and no oxide of Hf or Zr could be checked. Other temperatures are nearly unchecked, and the cold values can be much lower still, as Si₃N₄'s was at 100 K.", "at_300_k_w_per_m_k": 0.729, "along_x_y_and_z_at_300_k_w_per_m_k": [0.702, 0.707, 0.78], "by_temperature_w_per_m_k": {"100 K": 0.424, "150 K": 0.55, "200 K": 0.633, "250 K": 0.69, "300 K": 0.729, "400 K": 0.777, "500 K": 0.804, "600 K": 0.819}}, "dielectric_response": {"method": "Perturbation theory in r²SCAN+rVV10 by our DFT code, on a shifted 2×2×2 mesh, with the ions' part from the harmonic modes at Γ. One soft mode can dominate that part in a cell.", "known_error": "These weren't themselves checked against measurements. In 356 oxide cells both constants were a median 2% above those of a method in VASP, whose static constant erred by about 25% against measured oxides. That one was 1.6 to 1.8 times too high for five of nine films with much La or Zr, and only 0.4 to 0.6 of the four highest measured constants, those of Nb₂O₅, SrTa₂O₆, LaLuO₃ and a bismuth borate.", "electronic_dielectric_constant": 4.17, "static_dielectric_constant": 14.2, "mean_born_charges_e": {"Ge": 3.49, "In": 3.31, "O": -2.06, "Sn": 3.92, "Zn": 2.25}}, "notes_on_the_results": {"remarks": ["1 of the 6 melts showed Bragg peaks at first, and ended amorphous only when cooled again, faster."]}, "run_times": ["r²SCAN+rVV10 relaxation, perturbation theory with a field and Allen–Feldman sums in our DFT code (100 atoms): 766 s on 16 vCPUs (AMD EPYC)."]}